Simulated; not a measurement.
{"formula": "In5Te", "space_group": "Cmmm", "property": "electric field gradients and quadrupole couplings", "method": {"name": "r²SCAN", "program": "dft", "known_error": "In our tests on 74 crystals, 83 quadrupole couplings of various elements lay typically 10% from the measured ones, and within 25% four times in five, though small ones can be far off."}, "notes": ["The gradients are for atoms at rest. Vzz is the tensor's principal value of largest size. A coupling is the size of eQVzz/h, for the isotope's tabulated quadrupole moment Q (Stone, IAEA, INDC(NDS)-0833, 2021). A site's number counts its element's sites in the structure's order.", "Spin–orbit coupling is left out, which can move the gradients at and beside In and Te. In our tests it moved some heavy elements' by next to nothing, and Bi's in Bi₂Se₃ by over half."], "caution": "Some of these results are doubtful; see the notes after them.", "values": {"sites": {"In1": {"Vzz_1e21_V_per_m2": 13.1, "asymmetry": 0.95, "Vzz_axis": "along c", "isotope": "115In", "quadrupole_coupling_size_MHz": 244, "highest_NQR_line_MHz": 37.5}, "In2": {"Vzz_1e21_V_per_m2": 8.35, "asymmetry": 0.21, "Vzz_axis": "along c", "isotope": "115In", "quadrupole_coupling_size_MHz": 156, "highest_NQR_line_MHz": 25.9}, "In3": {"Vzz_1e21_V_per_m2": 2.91, "asymmetry": 0.6, "Vzz_axis": "along c", "isotope": "115In", "quadrupole_coupling_size_MHz": 54.4, "highest_NQR_line_MHz": 8.79}, "Te": {"Vzz_1e21_V_per_m2": -10.3, "asymmetry": 0.85}}}, "structure": {"cell": {"a": 4.315, "b": 13.754, "c": 5.756}, "sites": [["In", "2a", 0, 0, 0], ["In", "4i", 0, 0.3311, 0], ["In", "4j", 0, 0.168, 0.5], ["Te", "2c", 0.5, 0, 0.5]], "relaxed_in": "r²SCAN", "starting_structure": "a calculated one from the Alexandria database"}, "ground_state": {"method": "r²SCAN", "program": "dft", "energy_above_hull_meV_per_atom": 135, "magnetic_order": "none"}, "notes_on_the_results": {"notes": ["By Löwdin's projections, In1's p orbital along the axis of Vzz holds 0.40 electrons, and the two across it 0.58 each on average; In2's p orbital along the axis of Vzz holds 0.46 electrons, and the two across it 0.57 each on average; In3's p orbital along the axis of Vzz holds 0.50 electrons, and the two across it 0.54 each on average. These counts move charge from anions to cations, so they compare only between sites with like neighbours, and to about 0.03 electron. In our tests an imbalance of under 0.2 electron followed the gradient poorly.", "At Te, a coarser mesh of k-points may change the gradient by up to a quarter, or by 0.04 × 10²¹ V/m² where it is small.", "Where the asymmetry is near 1, Vzz's sign and axis say little.", "The remaining notes are on the crystal's structure and ground state.", "The crystal's relaxation moved far from the starting structure."]}, "run_times": {"this_property": ["r²SCAN single point with electric field gradients (6 atoms, 2,240 k-points): 13 s on 16 vCPUs (AMD EPYC).", "r²SCAN single point with electric field gradients (6 atoms, 1,050 k-points): 20 s on 4 vCPUs (AMD EPYC).", "r²SCAN single point (6 atoms, 576 k-points): 17 s on 4 vCPUs (AMD EPYC).", "Together these used 5.9 vCPU-minutes."]}}